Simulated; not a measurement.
{"conductor": "Co (hcp)", "space_group": "P6_3/mmc (194)", "shape": "a free-standing (0001) film", "atoms_in_the_bare_cut's_repeat": "Co15", "nominal_thickness_nm_at_PBEsol's_lattice": 2.97, "series": ["The (0001) films of Co (hcp)", "Conductors' bare films of about 3 nm in thickness"], "about": "The ballistic conductance counts the channels that are open along the current, with the atoms at rest. It's the most that this perfect periodic structure could pass, with ideal contacts, and isn't a resistivity: a real line conducts far less once it's longer than a mean free path, and roughness can scatter its surface's states most.", "method": "Plane-wave PAW DFT in VASP, in PBEsol, r²SCAN and RPBE, at 450 eV, with the datasets Co, about 15 Å of vacuum and no dipole correction. The structure is PBEsol's, and in r²SCAN and RPBE it's scaled evenly to that method's own bulk volume, without being relaxed again. The self-consistent run, which gives the work function, has a Gaussian smearing of 0.06 eV, and k-points that span 60 Å or more. In its fixed potential we took the bands and their slopes at 140 k-points in PBEsol. Our own script then continued each level linearly across its cell of that mesh, found the chemical potential at 300 K, and averaged the number of open channels over the electrons' energies. The bulk's values are calculated likewise, along the same direction. The nominal thickness is that of a layer that holds the conductor's atoms at the bulk's mean volume for an atom. The excess energy is at 0 K, over as much of the bulk crystal as its atoms make. 1 fΩ m² is 10⁻¹⁵ Ω m², and one quantum is 77.5 µS.", "structure_found_by": "It's a flat cut through the crystal. It keeps PBEsol's bulk lattice along its plane, in the shortest repeat. PBEsol relaxed all its atoms, both as cut and from a shaken start with no symmetry. The shaken one ended no lower, to within 6 meV, so PBEsol then relaxed the other. Longer repeats and other packings weren't searched, so it needn't be the lowest form, and a real film might reconstruct or break up. PBEsol's relaxation has 0.1 eV of smearing, and k-points that span 40 Å or more. With those it also tried a start with parallel moments and one with mixed signs. As in the bulk, it was relaxed with moments, and the lowest state was kept. The other methods start from its moments. Each method's final run also started from larger moments, whose state is taken, with no further relaxation, if it's over 3 meV lower. Another magnetic order may be lower still.", "tests": "Our sums gave free electrons' exact conductance within 1% in one, two and three dimensions, but they can miscount at a node or a small gap, usually upwards, unless the mesh there is very fine. Several metals' bulk conductances are within about 1% of those that a second code, our DFT code, gave by another method, and CoSi's and CuAl2's within 3%. A finer mesh moved most tested bulks' by at most about 1%. In seven films, of Cu, Ru, Mo, NiAl, MoP, CoSi and NbAs, a cutoff of 600 eV, 5 Å more vacuum, denser k-points or a finer mesh for the bands moved r²SCAN's conductance by at most 1.1%, its excess energy by 0.4% and its work function by 0.03 eV (0.7%). ", "lab_check": "The conductance hasn't been checked against measurements. The work functions missed our check, on 24 clean faces of ten elements, in films of 1.5 nm or more, against Derry, Kern and Worth's recommended values (as arXiv:1902.07811 quotes them). On average r²SCAN's were 0.28 eV (5.9%) off, PBEsol's 0.20 eV (4.2%) and RPBE's 0.41 eV (8.7%), mostly too low, where our mark was 5%. Their changes between faces were 38 to 43% off, against a mark of 35%, though about 89% had the right sign.", "results": {"PBEsol": {"ballistic_conductance_along": {"[11-20]": {"in_quanta_of_2e2_over_h_per_nm_of_width": 43.8, "per_area_of_the_cross_section_per_fOhm_m2": 1.14, "the_bulk's_per_fOhm_m2": 1.12, "over_the_bulk's": 1.02, "quanta_with_the_chemical_potential_shifted_by_eV": {"-0.2": 41.3, "-0.1": 42.2, "+0.1": 44.5, "+0.2": 46.8}, "percent_in_the_up_spin": 43, "conductivity_over_the_bulk's_if_all_states_had_one_lifetime": 1.02}, "[1-100]": {"in_quanta_of_2e2_over_h_per_nm_of_width": 42.9, "per_area_of_the_cross_section_per_fOhm_m2": 1.12, "the_bulk's_per_fOhm_m2": 1.09, "over_the_bulk's": 1.03, "quanta_with_the_chemical_potential_shifted_by_eV": {"-0.2": 40.7, "-0.1": 41.4, "+0.1": 43.3, "+0.2": 45.2}, "percent_in_the_up_spin": 42, "conductivity_over_the_bulk's_if_all_states_had_one_lifetime": 1.02}}, "density_of_states_at_the_chemical_potential_per_eV_and_atom_of_the_conductor": 0.863, "the_bulk's_density_of_states": 0.832, "work_function_eV": 5.12, "excess_energy_eV_per_atom": 0.11, "excess_energy_per_nominal_surface_J_m2": 2.53, "moments_in_the_atoms'_spheres_muB": {"least": 1.56, "most": 1.68, "sum": 23.74}}, "r²SCAN": {"lengths_scaled_by": 1.0093, "ballistic_conductance_along": {"[11-20]": {"in_quanta_of_2e2_over_h_per_nm_of_width": 39.9, "per_area_of_the_cross_section_per_fOhm_m2": 1.03, "the_bulk's_per_fOhm_m2": 1.06, "over_the_bulk's": 0.973, "quanta_with_the_chemical_potential_shifted_by_eV": {"-0.2": 38.1, "-0.1": 39.0, "+0.1": 41.2, "+0.2": 43.4}, "percent_in_the_up_spin": 54, "conductivity_over_the_bulk's_if_all_states_had_one_lifetime": 1.03}, "[1-100]": {"in_quanta_of_2e2_over_h_per_nm_of_width": 38.8, "per_area_of_the_cross_section_per_fOhm_m2": 1.0, "the_bulk's_per_fOhm_m2": 1.03, "over_the_bulk's": 0.974, "quanta_with_the_chemical_potential_shifted_by_eV": {"-0.2": 36.9, "-0.1": 37.9, "+0.1": 39.9, "+0.2": 41.8}, "percent_in_the_up_spin": 51, "conductivity_over_the_bulk's_if_all_states_had_one_lifetime": 1.03}}, "density_of_states_at_the_chemical_potential_per_eV_and_atom_of_the_conductor": 0.698, "the_bulk's_density_of_states": 0.786, "work_function_eV": 4.91, "excess_energy_eV_per_atom": 0.097, "excess_energy_per_nominal_surface_J_m2": 2.19, "moments_in_the_atoms'_spheres_muB": {"least": 1.79, "most": 1.88, "sum": 27.23}}, "RPBE": {"lengths_scaled_by": 1.0247, "ballistic_conductance_along": {"[11-20]": {"in_quanta_of_2e2_over_h_per_nm_of_width": 42.3, "per_area_of_the_cross_section_per_fOhm_m2": 1.08, "the_bulk's_per_fOhm_m2": 1.07, "over_the_bulk's": 1.01, "quanta_with_the_chemical_potential_shifted_by_eV": {"-0.2": 40.5, "-0.1": 41.0, "+0.1": 43.3, "+0.2": 45.6}, "percent_in_the_up_spin": 46, "conductivity_over_the_bulk's_if_all_states_had_one_lifetime": 1.02}, "[1-100]": {"in_quanta_of_2e2_over_h_per_nm_of_width": 41.4, "per_area_of_the_cross_section_per_fOhm_m2": 1.05, "the_bulk's_per_fOhm_m2": 1.04, "over_the_bulk's": 1.02, "quanta_with_the_chemical_potential_shifted_by_eV": {"-0.2": 39.7, "-0.1": 40.1, "+0.1": 42.0, "+0.2": 44.0}, "percent_in_the_up_spin": 44, "conductivity_over_the_bulk's_if_all_states_had_one_lifetime": 1.02}}, "density_of_states_at_the_chemical_potential_per_eV_and_atom_of_the_conductor": 0.948, "the_bulk's_density_of_states": 0.903, "work_function_eV": 4.74, "excess_energy_eV_per_atom": 0.085, "excess_energy_per_nominal_surface_J_m2": 1.87, "moments_in_the_atoms'_spheres_muB": {"least": 1.66, "most": 1.77, "sum": 25.29}}}, "agreement_on_the_conductance_per_area": {"[11-20]": {"range_across_methods_as_percent_of_their_mean": 10, "it_is": "within 3% of the bulk's in at least one method"}, "[1-100]": {"range_across_methods_as_percent_of_their_mean": 11, "it_is": "within 3% of the bulk's in at least one method"}}, "inside_the_film": {"about": "In PBEsol. The shares of the conductance along [11-20] weigh each state by its projections on the atoms' spheres, which favour d orbitals.", "layers": 15, "spacings_of_the_top_layers_in_the_bulk_and_here_A": [[1.981, 1.925], [1.981, 2.013], [1.981, 1.968]], "percent_of_the_conductance_by_layer_from_the_top": [["Co", 7.6], ["Co", 5.7], ["Co", 7.3], ["Co", 6.3], ["Co", 6.7], ["Co", 6.4], ["Co", 6.6], ["Co", 6.6], ["Co", 6.6], ["Co", 6.4], ["Co", 6.7], ["Co", 6.3], ["Co", 7.3], ["Co", 5.7], ["Co", 7.6]], "surface_states": {"about": "States with over three quarters of their weight within 5 Å of the outermost atoms. We haven't tested which of them are topological.", "percent_of_the_conductance": 5, "percent_of_the_atoms_that_lie_there": 40}}, "structure_in_PBEsol": {"repeat_A": [[2.454, 0.0, 0.0], [1.227, 2.1252, 0.0]], "currents'_directions": {"[11-20]": [1.0, 0.0, 0.0], "[1-100]": [0.0, -1.0, 0.0]}, "atoms_A": [["Co", 1.227, 0.708, 7.512], ["Co", 2.454, 1.417, 9.437], ["Co", 1.227, 0.708, 11.45], ["Co", 2.454, 1.417, 13.418], ["Co", 1.227, 0.708, 15.406], ["Co", 2.454, 1.417, 17.386], ["Co", 1.227, 0.708, 19.368], ["Co", 2.454, 1.417, 21.35], ["Co", 1.227, 0.708, 23.332], ["Co", 2.454, 1.417, 25.314], ["Co", 1.227, 0.708, 27.294], ["Co", 2.454, 1.417, 29.282], ["Co", 1.227, 0.708, 31.25], ["Co", 2.454, 1.417, 33.263], ["Co", 1.227, 0.708, 35.188]], "their_moments_muB": [1.69, 1.61, 1.56, 1.58, 1.57, 1.58, 1.57, 1.57, 1.57, 1.58, 1.57, 1.58, 1.56, 1.61, 1.69]}, "run_times": ["PBEsol relaxation of a bulk crystal, in VASP, 2 runs (2 atoms): 19 to 57 s each on 16 vCPUs (AMD EPYC).", "PBEsol bands of a bulk crystal, in VASP (2 atoms): 169 s on 16 vCPUs (AMD EPYC).", "r²SCAN relaxation of a bulk crystal, in VASP, 2 runs (2 atoms): 47 to 175 s each on 16 vCPUs (AMD EPYC).", "r²SCAN bands of a bulk crystal, in VASP (2 atoms): 511 s on 16 vCPUs (AMD EPYC).", "RPBE relaxation of a bulk crystal, in VASP, 2 runs (2 atoms): 31 to 58 s each on 16 vCPUs (AMD EPYC).", "RPBE bands of a bulk crystal, in VASP (2 atoms): 154 s on 16 vCPUs (AMD EPYC).", "PBEsol relaxation of a film, in VASP, 3 runs (15 atoms): 453 to 3,673 s each on 16 vCPUs (AMD EPYC, Intel Xeon).", "PBEsol single point of a film, in VASP, 3 runs (15 atoms): 463 to 2,135 s each on 16 vCPUs (AMD EPYC, Intel Xeon).", "PBEsol bands of a film, in VASP (15 atoms): 1,718 s on 16 vCPUs (AMD EPYC).", "PBEsol single point of a bulk crystal, in VASP (2 atoms): 36 s on 16 vCPUs (AMD EPYC).", "r²SCAN bands of a film, in VASP (15 atoms): 7,678 s on 16 vCPUs (AMD EPYC).", "r²SCAN single point of a film, in VASP (15 atoms): 6,381 s on 16 vCPUs (AMD EPYC).", "r²SCAN single point of a bulk crystal, in VASP (2 atoms): 75 s on 16 vCPUs (AMD EPYC).", "RPBE bands of a film, in VASP (15 atoms): 2,238 s on 16 vCPUs (Intel Xeon).", "RPBE single point of a film, in VASP (15 atoms): 897 s on 16 vCPUs (AMD EPYC).", "RPBE single point of a bulk crystal, in VASP (2 atoms): 36 s on 16 vCPUs (AMD EPYC)."]}